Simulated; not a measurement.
{"formula": "Ni3In", "space_group": "Pm-3m", "property": "Bader charges", "method": {"name": "r²SCAN, with Bader's analysis of the density", "program": "our DFT code", "known_error": "In our tests on over 100 crystals, our DFT code's and VASP's mean charges of an element differed by 0.01 e in the median, and by about 0.3 e at most, in perchlorates, where our DFT code's match a calculation with all the electrons."}, "notes": ["A Bader charge is not an oxidation state: in a salt it's usually smaller, and in an alloy it also counts how the atoms share the space.", "Our own script averages the atoms' charges, and gives any maximum of the density on a bond between two like atoms of a non-metal or metalloid to those atoms.", "Electrons between the atoms, as in an electride, count as an atom's unless the density has a maximum there.", "The remaining notes are on the crystal's structure and ground state.", "A real form can lie above another if it is made at high pressure or temperature. DFT can also misrank two forms, as r²SCAN puts rutile above anatase, and hcp Co above bcc.", "r²SCAN can give a metal moments that are too large, or that the real one lacks, and can choose the wrong order."], "caution": "The crystal's structure or ground state is in some doubt; see the notes after the results.", "values": {"mean_charges_e": {"Ni": -0.18, "In": 0.54}, "mean_basin_volumes_Å3": {"Ni": 12.2, "In": 14.1}}, "structure": {"cell": {"a": 3.699}, "sites": [["Ni", "3c", 0, 0.5, 0.5], ["In", "1a", 0, 0, 0]], "relaxed_in": "r²SCAN", "starting_structure": "a calculated one from the Materials Project"}, "ground_state": {"method": "r²SCAN", "program": "our DFT code", "energy_above_hull_meV_per_atom": 71, "magnetic_order": "ferromagnetic"}, "notes_on_the_results": {"notes": ["The remaining notes are on the crystal's structure and ground state.", "Another structure of this formula, one from the Materials Project in space group P6_3/mmc, lies 20 meV per atom below the crystal."]}, "run_times": {"this_property": ["Our DFT code, r²SCAN single point with Bader charges (4 atoms, 4,394 k-points, spin-polarised): 17 s on 4 vCPUs (AMD EPYC)."]}}